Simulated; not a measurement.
{"property": "XPS core-level shifts at a defect", "host": "monoclinic HfO₂", "formula": "HfO2", "space_group": "P2_1/c", "defect": "Lu on a site of Hf next to S on a site of O", "symbol": "Lu_Hf–S_O(-1)", "charge": -1, "series": ["Core-level shifts of S in monoclinic HfO₂", "Core-level shifts of Lu in monoclinic HfO₂", "Core-level shifts of the host's atoms around a guest on a site of Hf next to S on a site of O in monoclinic HfO₂"], "method": "Every value is calculated by DFT, and not measured, in the plane-wave PAW program VASP 6.6.1. The cell has 144 sites, on a lattice from r²SCAN in our DFT code, with one mean-value k-point, a cutoff of 410 eV, a finer grid for the density than usual and the PAW files Hf_sv_GW, Lu, O and S_GW. The start is the lowest state of this charge in an earlier search of many sites, shapes and spins, in r²SCAN and HSE06. Its relaxation is in the meta-GGA r²SCAN, as a closed shell. That state's bonds, charges and core levels are used to choose at most three atoms, within 5.5 Å of the defect. On that structure, r²SCAN, the screened hybrid HSE06 and the GGA PBEsol give each one's binding energy as the difference of two total energies (ΔSCF), without and with a whole core hole. Its electron leaves the cell, the valence electrons relax, and the atoms and the other core electrons are held. The hole has no spin, and there is no spin–orbit coupling. Such an energy holds a constant of the PAW file, so only its shift is given, from a reference in the same supercell. Our own code aligns each cell with the perfect one by its far atoms' core levels, and takes out the potential of a charged defect's images, as Kumagai and Oba's point charges (Phys. Rev. B 89, 195205) in the crystal's calculated static permittivity. Bader charges are from critic2, with the smooth valence density summed in the whole density's basins, so they can differ from all-electron ones. The warm-ups start from neutral atoms' density, which in a charged cell draws a harmless warning from VASP's mixer (BRMIX).", "definitions": "A positive shift is to a higher binding energy. It's that between two peaks of one sample, with one Fermi level, in the limit of few defects. A defect that moves the Fermi level also moves all the peaks together, which isn't counted. A charged defect's own potential is counted, with no screening by free carriers or by a nearby defect of the other sign. The initial-state part is from the Kohn–Sham core level in the ground state, and the screening part is the rest, which is negative where the electrons screen the hole better than at the reference. The final state is the one that an SCF with a closed shell reached, and there are no satellites, widths or intensities. Few atoms lie beside a dilute defect, so a shift doesn't show that its peak could be seen. A small v is a vacancy.", "lab_check": "This method missed its lab check, whose mark was a mean miss of 25%. On 36 shifts of a host's atom with one or two known bonds changed, r²SCAN's mean miss was 0.63 eV, or 56% of the measured shifts' mean size (59% in HSE06 and 52% in PBEsol). Of the 34 that were measured at 0.3 eV or more, it gave 33 the right sign and 1 almost no shift, but it gave the smaller shift of Si–H in silicon the wrong sign. All are lines of O, C, Si, Ge or As, so no metal's line was checked, and none was measured at a lone defect in a bulk crystal. They are of the same bond at a surface, at an interface or in a film, where its strain, screening and charge differ. Our shift was too large in 13 of the 14 where our defect was charged (mostly O–H), and too small in 15 of the 22 where it was neutral. On 6 shifts between two forms of a guest, mostly in heavily doped or implanted samples, r²SCAN's mean miss was 2.55 eV (89%), with every sign right. Most of that miss is from two shifts in SiO₂ between forms of opposite charge, which it made about 2.5 times too large.", "known_error": "In our tests in r²SCAN, a cell about twice as large moved 35 shifts at 16 charged defects by a mean 0.02 eV (1.5% of their mean size) and at most 0.08, and 12 shifts at 6 neutral ones by a mean 0.04 eV (6%) and at most 0.15, at a deep defect in silicon. A cutoff of 600 eV with harder PAW files for the light elements moved 20 shifts by a mean 0.01 eV (0.7%). Like atoms' core levels in the perfect cells differ by up to 0.04 eV, and mostly by under 0.01, so a shift of under 0.1 eV means little. Searching 61 defects again, with three times the random moves, found a lower state at 7 of their 183 stable charges (4%).", "notes": ["A list of an atom's neighbours stops at twelve or fourteen, and may skip mere contacts, so more atoms can lie within its range of lengths.", "In our tests on a few gas molecules, the frozen core of this PAW file for S made S 2p shifts about 6% larger than all-electron ΔSCF's in PySCF.", "In our tests on a few gas molecules, this PAW file for Hf, with its frozen core, made Hf 4f shifts from the HfO₂ molecule's line about 0.3 eV (19%) larger than all-electron ΔSCF's in PySCF."], "lines": [{"line": "S 2p", "atom": "S1", "which": "the defect's own S", "neighbours_in_r²SCAN": "4 Hf at 2.37 to 3.16 Å, 1 Lu at 2.63 Å and 8 O at 2.66 to 3.00 Å", "Bader_charge_in_r²SCAN_e": -1.16, "against": "the line of S_O(0) in the same crystal", "shift_eV": {"r²SCAN": -0.32, "HSE06": -0.34, "PBEsol": -0.31}, "agreement_between_methods": "The three methods agree on the sign. They span 0.03 eV, or 9% of their mean size.", "parts_in_r²SCAN_eV": {"initial_state": -0.33, "screening": 0.01}, "alignment_and_images_included_in_r²SCAN_eV": -0.25, "reference_sites_in_r²SCAN": [{"neighbours": "5 Hf at 2.37 to 3.18 Å and 8 O at 2.68 to 3.00 Å", "Bader_charge_e": -1.12}]}, {"line": "Lu 4d", "atom": "Lu2", "which": "the defect's own Lu", "neighbours_in_r²SCAN": "6 O at 2.14 to 2.33 Å and 1 S at 2.63 Å", "Bader_charge_in_r²SCAN_e": 2.17, "against": "the line of Lu_Hf(-1) in the same crystal", "shift_eV": {"r²SCAN": 0.14, "HSE06": 0.14, "PBEsol": 0.11}, "agreement_between_methods": "The three methods agree on the sign. They span 0.03 eV, or 23% of their mean size.", "parts_in_r²SCAN_eV": {"initial_state": 0.27, "screening": -0.13}, "alignment_and_images_included_in_r²SCAN_eV": 0.08, "reference_sites_in_r²SCAN": [{"neighbours": "7 O at 2.14 to 2.33 Å", "Bader_charge_e": 2.2}]}, {"line": "Hf 4f", "atom": "Hf9", "which": "the Hf whose bonds the defect changes most, or one of several such, which is on or near a site of its own, 2.4 Å from the nearest part of the defect", "neighbours_in_r²SCAN": "6 O at 2.05 to 2.28 Å and 1 S at 2.37 Å", "Bader_charge_in_r²SCAN_e": 2.54, "against": "the line of Hf in the perfect crystal", "shift_eV": {"r²SCAN": -0.47, "HSE06": -0.48, "PBEsol": -0.46}, "agreement_between_methods": "The three methods agree on the sign. They span 0.02 eV, or 4% of their mean size.", "parts_in_r²SCAN_eV": {"initial_state": -0.3, "screening": -0.17}, "alignment_and_images_included_in_r²SCAN_eV": -0.17, "reference_sites_in_r²SCAN": [{"neighbours": "7 O at 2.04 to 2.25 Å", "Bader_charge_e": 2.66}]}], "structure_in_r²SCAN": {"shape": "One S lies 0.82 Å from a 3-fold site of O, with 3 Hf at 2.37 to 2.92 Å, 1 Lu at 2.63 Å and 8 O at 2.66 to 3.00 Å. One Lu lies on a 7-fold site of Hf, with 6 O at 2.14 to 2.33 Å and 1 S at 2.63 Å. Those two atoms are 2.63 Å apart. The site of O that holds S is of kind 2 of 2, which has 3 Hf at 2.04 to 2.14 Å in the perfect crystal.", "largest_force_eV_per_Å": 0.03, "triplet_above_the_closed_shell_at_this_structure_and_k_point_eV": 4.03, "nearest_and_most_shifted_atoms": {"columns": "atom, x, y and z (Å from the defect's middle), Bader charge (e), and initial-state shift (eV; Hf 4f, Lu 4d, O 1s and S 2p) from its own site in the perfect crystal, or for one of the defect's own atoms from its reference", "rows": ["S1 0.236 0.156 1.286 -1.16 -0.33", "Lu2 -0.236 -0.156 -1.286 +2.17 +0.27", "O3 0.956 1.492 -1.958 -1.31 -0.47", "O4 1.654 -1.163 -0.955 -1.31 -0.45", "O5 -0.919 -1.631 -2.751 -1.36 -0.36", "O6 -1.403 -1.761 -0.086 -1.35 -0.39", "O7 -1.412 0.977 -2.947 -1.37 -0.42", "O8 -1.872 1.135 -0.239 -1.37 -0.45", "Hf9 -0.832 2.272 1.422 +2.54 -0.30", "Hf10 2.460 -0.634 0.922 +2.55 -0.28", "O11 1.262 -2.287 1.531 -1.29 -0.36", "O12 -0.116 1.722 3.511 -1.30 -0.39", "O13 -2.336 1.004 2.372 -1.35 -0.29", "Hf14 -1.058 -0.048 3.896 +2.64 -0.11", "O15 -1.765 -1.572 2.544 -1.36 -0.30", "O16 2.933 0.931 2.335 -1.36 -0.17"]}, "references": {"Lu_Hf(-1)": "One Lu lies on a 7-fold site of Hf, with 7 O at 2.14 to 2.33 Å.", "S_O(0)": "One S lies 0.70 Å from a 3-fold site of O, with 4 Hf at 2.37 to 3.05 Å and 8 O at 2.68 to 3.00 Å. The site of O that holds S is of kind 2 of 2, which has 3 Hf at 2.04 to 2.14 Å in the perfect crystal."}, "primitive_cell_Å": ["5.1136 0.0000 -0.0068", "0.0000 5.1816 0.0000", "-0.8647 0.0000 5.2237"], "supercell_matrix": [[-1, 2, -1], [1, 2, 1], [2, -1, -1]], "nearest_image_Å": 12.4}, "run_times": ["r²SCAN relaxation in VASP, with core levels and a triplet's single point, 3 runs (144 atoms): 1,192 to 1,755 s each on 16 vCPUs (AMD EPYC, Intel Xeon).", "r²SCAN relaxation of the perfect cell in VASP, with core levels (144 atoms): 401 s on 16 vCPUs (AMD EPYC).", "r²SCAN single point in VASP, and its Bader charges in critic2, 4 runs (144 atoms): 358 to 600 s each on 16 vCPUs (AMD EPYC, Intel Xeon).", "r²SCAN single points without a core hole and with each, in VASP, from a semilocal warm-up, 5 runs (144 atoms): 450 to 2,459 s each on 16 vCPUs (AMD EPYC).", "HSE06 single point without a core hole, in VASP, from a semilocal warm-up, 4 runs (144 atoms): 1,545 to 2,781 s each on 16 vCPUs (AMD EPYC).", "HSE06 single point with a core hole, in VASP, from a semilocal warm-up, 8 runs (144 atoms): 1,078 to 2,360 s each on 16 vCPUs (AMD EPYC, Intel Xeon).", "PBEsol single points without a core hole and with each, in VASP, from a semilocal warm-up, 5 runs (144 atoms): 258 to 1,243 s each on 16 vCPUs (AMD EPYC).", "PBEsol single point without a core hole, in VASP, from a semilocal warm-up (144 atoms): 178 s on 16 vCPUs (AMD EPYC)."]}